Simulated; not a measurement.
{"formula": "CoGaAlO4", "space_group": "P4_1", "property": "relaxed structure and formation energy", "method": {"name": "r²SCAN+U (U = 2.3 eV on Co)", "program": "dft", "known_error": "On oxides and halides with a U in our tests, it missed measured formation enthalpies by 0.03 eV per atom and volumes by 1% on average. Its competing phases and elements may have used one too. Put on one zero, their energies agreed within 0.13 meV per atom in nine of ten, but about one magnetic run in fifty ended in another state."}, "notes": ["A learned potential took the relaxation's first steps, and DFT finished it. No distortion of lower symmetry was looked for, except any that an order of spins or orbitals brings, so the crystal may be unstable against one.", "The hull is built from a list of measured and predicted phases of these elements, in the same method. Most of those were relaxed by a learned potential and then loosely by DFT, which in a few left the potential's cell as it was.", "The energies of the metals with a U, and of O₂, F₂ and Cl₂, each have a shift that is fitted to measured formation enthalpies.", "A label such as O1 counts that element's sites, in the structure's order.", "The formation energy is relative to Co's fitted energy, α-Ga, fcc Al and O₂'s fitted energy.", "Our list of phases has no other structure of this formula, so none was compared.", "Its gap is called direct or indirect in the zone of the magnetic cell, which is twice as large as the crystal's primitive cell and folds its bands.", "In our tests on oxides, the gap in r²SCAN with a U missed measured ones by 0.5 eV on average, and was about as often too wide as too narrow.", "r²SCAN+U can choose the wrong magnetic order, or give one to a crystal that really has none.", "With a U, an order of the d orbitals can distort a crystal far more than it really does."], "caution": "Some of these results are doubtful; see the notes after them.", "values": {"formation_energy_eV_per_atom": -2.389, "energy_above_hull_meV_per_atom": 6, "band_gap_eV": 2.89, "gap_is_direct": true, "least_direct_gap_eV": 2.89, "density_g_per_cm3": 5.32, "volume_Å3_per_atom": 9.8, "magnetic_order": "antiferromagnetic", "kind_of_order_is_decided_in_this_method": true, "net_moment_μB_per_formula_unit": 0.0, "dimensions_of_bonding": 3, "is_polar": false, "nearest_neighbours_Å": {"Ga–O": 1.86, "Al–O": 1.9, "Co–O": 2.05}, "neighbours": {"Co": "6 O at 2.05 to 2.11 Å [CoO₆ octahedron, angles 82 to 100°]", "Ga": "4 O (2 at 1.86 and 2 at 1.88 Å) [GaO₄ tetrahedron]", "Al": "6 O at 1.90 to 1.94 Å [AlO₆ octahedron, angles 82 to 93°]", "O1 and O2": "1 Ga at 1.86 Å, 1 Al at 1.90 Å and 2 Co at 2.05 to 2.09 Å", "O3 and O4": "1 Ga at 1.88 Å, 2 Al at 1.90 to 1.94 Å and 1 Co at 2.09 to 2.11 Å"}, "shortest_distances_of_other_pairs_Å": {"Co–Co": 2.86, "Co–Al": 2.89, "Al–Al": 2.9, "Ga–Al": 3.35, "Co–Ga": 3.38, "Ga–Ga": 3.48}, "lowest_mixture_of_other_formulas": [{"formula": "CoAl2O4", "space_group": "Fd-3m", "share_of_atoms": 0.5, "formation_energy_eV_per_atom": -2.834, "structure_is_from": "the Materials Project"}, {"formula": "CoGa2O4", "space_group": "Fd-3m", "share_of_atoms": 0.5, "formation_energy_eV_per_atom": -1.956, "structure_is_from": "the Materials Project"}], "energy_above_that_mixture_meV_per_atom": 6}, "structure": {"cell": {"a": 5.818, "c": 8.104}, "sites": [["Co", "4a", 0.0002, 0.245, 0], ["Ga", "4a", 0.2566, 0.7427, 0.1243], ["Al", "4a", 0.2481, 0.4994, 0.7489], ["O", "4a", 0.0152, 0.7271, 0.7549], ["O", "4a", 0.0178, 0.268, 0.7424], ["O", "4a", 0.2674, 0.4845, 0.9842], ["O", "4a", 0.2697, 0.5138, 0.5149]], "relaxed_in": "r²SCAN+U (U = 2.3 eV on Co)", "before_relaxation": {"source": "a calculated one from the Open Quantum Materials Database", "space_group": "P4_122", "cell": {"a": 5.824, "c": 8.118}, "sites": [["Co", "4a", 0, 0.2461, 0], ["Ga", "4c", 0.2564, 0.2564, 0.375], ["Al", "4b", 0.5, 0.2483, 0], ["O", "8d", 0.0166, 0.2698, 0.7455], ["O", "8d", 0.2683, 0.4853, 0.9845]]}}, "notes_on_the_results": {"notes": ["The crystal's structure is within 0.1 Å of space group P4_122.", "The crystal's relaxation began in space group P4_122 with 28 atoms in the primitive cell, and didn't keep that symmetry.", "Through its 6 O, Co shares edges with 2 Co and 4 Al, and corners with 6 Ga. Through its 4 O, Ga shares corners with 6 Co and 6 Al. Through its 6 O, Al shares edges with 4 Co and 2 Al, and corners with 6 Ga.", "Occupations of the d shells' natural orbitals, out of 1 for each spin, with U = 2.3 eV on Co: Co, majority 1.00 × 3, 0.99 × 2 and minority 0.99 × 2, 0.14, 0.12, 0.04.", "The electrons with a U may settle in several states, and this is the lowest that a search found in this cell. The orbitals with a U have less symmetry than the starting structure, and the atoms were free to follow."]}, "run_times": {"relaxation_and_ground_state": ["The learned potential PET-OMat, first guess at the structure, which DFT may not use (28 atoms): 11 s on 4 vCPUs (AMD EPYC).", "r²SCAN+U single point, 8 runs (28 atoms): from 15 s (36 k-points, light settings) to 91 s (36 k-points, spin-polarised) on 4 vCPUs (AMD EPYC), summing to 5.4 min.", "r²SCAN+U single point, 11 runs (spin-polarised, light settings): from 16 s (56 atoms, 3×3×3 k-mesh) to 33 s (56 atoms, 16 k-points) on 16 vCPUs (AMD EPYC), summing to 4.3 min.", "r²SCAN+U search for the lowest filling of the orbitals, 3 runs (spin-polarised, light settings): from 30 s (56 atoms, 4 k-points) to 6.8 min (28 atoms, 8 k-points) on 4 vCPUs (AMD EPYC), summing to 9.2 min.", "r²SCAN+U relaxation, 6 runs (spin-polarised): from 20 s (28 atoms, 36 k-points, 2 steps) to 2.1 min (56 atoms, 96 k-points, 3 steps) on 16 vCPUs (AMD EPYC), summing to 5.1 min.", "r²SCAN+U single point with band energies, 2 runs (56 atoms, 96 k-points, spin-polarised): 68 s (bands at 15 k-points) and 2.2 min (bands at 33 k-points) on 16 vCPUs (AMD EPYC).", "Together these used 4.4 vCPU-hours."]}}